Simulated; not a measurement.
{"film": "IrAl", "face": "IrAl(110)", "precursor": "Ir(acac)(CO)2", "co_reactants": ["Al(CH3)2Cl", "H2"], "abbreviations": {"Hacac": "acetylacetone (enol), C5H8O2", "acac": "acetylacetonate, C5H7O2"}, "about": "A calculated cycle of thermal atomic layer deposition (ALD), in growth on one face of the film itself, so it says nothing of nucleation on another material. Its values are calculated, and use a measurement only where they say so. The precursor and the process may never have been tried, and volatility wasn't calculated. * marks an adsorbed species, (g) a gas and (s) a solid. Formulas show which atoms are joined, and no multiple bonds.", "caveat": "In rev-vdW-DF2's tests of this slab with Cl, CO and an adatom, a finer k-mesh than the energies' moved an energy of adsorption by up to 0.04 eV (2.2%), a wider cell (where the site was the same) by 0.02 eV (1.0%), and more held layers by 0.08 eV (4.1%), where the percentages are of those energies' mean size.", "series": ["Thermal ALD on IrAl(110) with Al(CH3)2Cl and then H2, in which the metal's precursor changes", "Thermal ALD on IrAl(110) from Ir(acac)(CO)2, in which the co-reactant changes", "Thermal ALD from Ir(acac)(CO)2 and Al(CH3)2Cl and then H2, in which the film or its face changes"], "conditions": "Ir(acac)(CO)2 at 10 Pa for 2 s, then Al(CH3)2Cl at 100 Pa for 10 s, then H2 at 100 Pa for 10 s, each followed by 5 s in vacuum. Single Al(CH3)2Cl units are in equilibrium with larger molecules, which are taken to land as such units with no barrier.", "method": {"slab": "The slab was cut from the crystal at rev-vdW-DF2's lattice (a = 3.006 Å), and is 6.5 Å thick, with its lowest 50% of atoms held and Al and Ir outermost. In rev-vdW-DF2 it had the lowest surface energy, by only 1 to 3%, of 8 endings of 5 low-index faces that aren't polar, each in its smallest cell, at chemical potentials midway between those of the film's equilibria with its two neighbouring solids.", "dft": "Plane-wave PAW DFT in our DFT code. Each adsorbed fragment and each step was calculated alone on a slab about 11 to 14 Å wide. Learned potentials proposed poses and paths, and rev-vdW-DF2 gave the structures and the adsorbates' harmonic vibrations. r²SCAN+rVV10, optB88-vdW and RPBE are single points on those. optB88-vdW is close kin to rev-vdW-DF2, so their agreement shows little. RPBE has no dispersion, and can leave a molecule unbound on those structures, which acts as a false barrier to its landing, so its kinetics means little for bulky precursors.", "network": "The steps were listed by rule: the loss of each ligand, the scissions of small fragments, chosen transfers of H and of ligands, and the ways to volatile products. A step outside that list may be faster. A metal complex or silane that any of our cycles doses is taken only in the pose in which it lands, even where a step makes it on the face. Some have a form that is lower by 0.2 to about 2 eV, so such a step can be far too slow. A larger ligand breaks down only by the one or two routes that a rough search with the learned potential PET-MAD found easiest, and takes H in one order. That choice matters: for one Ru precursor, adding other cycles' carbon fragments cut the growth 7 to 600 times, and the precursor's own deposition thousands of times. The co-reactant by itself runs on all this cycle's steps, which depend on the precursor's ligands, so its own deposit, and whether growth counts as self-limited, can differ greatly between cycles on one face.", "rates": "Harmonic transition-state theory, on the adsorbates' own modes less a saddle's lowest, with those under 50 cm⁻¹ raised to that, and ideal gases with their full entropy. There's no tunnelling, and equivalent paths count once. Diffusion and a molecule's landing in its adsorbed state are assumed to have no barrier. An atom joins or leaves a solid, with no barrier, as a bare adatom. On a flat face a lone one usually lies well above the solid, so the last ligand may leave more easily at a real step or island. A metal atom can also do so with one of the face's O, as at a kink, and in a further run with one halogen. Either can give etching, which may or may not be real. Where DFT's layers of a compound film's own elements, or of Al or Zn, gather into islands, atoms also pass straight between those and the solids, which can speed etching as well as growth, though a step's values are a lone adatom's. Other atoms first have to leave theirs.", "simulation": "Our own mean-field rate equations, with 15 sites a nm² and nothing fitted to measurements, ran from the clean face for up to 100 cycles. Residues can go on building up for thousands, so even a growth that isn't marked as still changing may later fall, or stop. By-products never return, one with a metal, Si or B but no C or H leaves no faster than its vapour pressure in that functional allows (where it isn't also a reactant, and the calculated solids and 100 Pa of O2 can make it up; RPBE's is often many powers of ten above the others', and can give false etching), and the face keeps its structure. In a cycle, residues stay on top and block the face, and a solid that their chemical potentials favour is only noted. The precursor was also run by itself, on the steps that all its cycles on this face share, and once more with its metal's carbides, nitrides, oxides and phosphides free to grow and one atomic layer of the film within reach. Any carbon of its own can also become graphite, with no barrier, in a third such run, and in no other. In those three its own O, and its N except on a nitride, are crowded as its other fragments are. No other solid has a surface of its own, so the model can miss the growth of an oxide that ends a real window. The cycles ended sooner only where they repeated exactly, or were very slow to integrate. Any others are marked as still changing if their deposit varied by over 5% plus 0.005 atoms a nm² in the last 30, unless they swing. A swing's mean can depend on the time steps. The metal and each calculated compound of the film's two elements can grow, with no barrier to nucleation or to mixing, though a bare metal atom reaches a compound only through its pure solid, and one atomic layer of the earlier film can react in each cycle, or in the whole of a reactant's run by itself. Many windows rest on that depth. Bare foreign adatoms that are under 1e-20 a site name no solid, unless the face also holds islands of them, or bare carbon chains. A gas whose solids weren't calculated is assumed to have another halide's vapour pressure: IrCl3 takes IrI3's. In rev-vdW-DF2 at 300 °C, 37 pairs of one metal's like chlorides, bromides and iodides, of which at least one was under 100 Pa, differed by a mean 0.8 powers of ten (6% of the free energy of vaporisation), and Mo's and Rh's fluorides by up to 4.", "crowding": "A fragment's binding weakens as in DFT's layers of it, or of one with the same two or more atoms other than H, and steeply beyond the densest, which a small cell can make too sharp for a large ligand. Any other, and NH3, is raised by the layer's spreading pressure times its van der Waals footprint, and if it's volatile by at most its binding. Any attraction in DFT's layers is left out, unless single atoms gather into islands. A gas with a calculated vapour pressure counts as volatile above 1e-4 Pa, a sharp switch that can itself start or stop the growth. Only this cycle's own layers lend their curves, so another cycle on this face may crowd the same fragment differently. A molecule that may lie on top of the layer takes almost no room, so one that evaporates slowly can pile up past a layer. A metal complex's saddle is raised as its reactants are, and any other by the mean of its two sides. There are no hydrogen bonds between unlike species, so NH3 and H2O are hindered too much. In 5678 of our rev-vdW-DF2 calculations of a fragment or a saddle in a layer of another, made after this rule was chosen, the mean rise was 0.52 eV, and 0.80 eV by this rule, whose mean error was 0.50 eV (77% of the rises' mean size). 40% of those layers were of O, CO, Cl or F, and 75% on pure metals. A full layer can jam, since a step's products need their whole size in it, which can give a false lack of growth. Growth can be very sensitive to those sizes: making one residue 7% smaller cut one cycle's a hundredfold, and giving fragments that differ only in H their own sizes, in place of one, moved some onsets by over 200 K, in several functionals alike. The model also assumes that H crowds only H, that bare metal atoms crowd only each other, that a co-reactant's own O, N, halogen, Si, B, Al or Zn species crowd only each other (but for O beside a halide or oxide precursor), and that all the rest crowd each other. In DFT's layers those groups do crowd each other. The assumption stands in for a real layer's defects and for reactions on top of it, so the groups' amounts can add up to more than a real face holds. One further run has a single group. Where a layer was calculated in two cells, and its lone fragment binds more strongly in the wider one than in the narrower, that gain is left out, as is any smaller repulsion."}, "checks_against_measurements": ["This model missed our pass mark against published processes (70% of each outcome right, and temperatures within 50 K, better than guessing their median and 75% in order). So did an earlier version, whose cases guided its changes. It ran at its own doses, on flat faces, and is fitted to no case, but wasn't built blind to any. Growth counted, self-limited or not, at any temperature that the paper tried, unless one foreign solid stayed favoured. The figures are rev-vdW-DF2's. Its new cases are too few for a pass. Of 6 processes that grew the metal, it grew it in 3, but all of those are just old cases with one more dose. In 6 that grew an oxide or a nitride, it grew no metal, but nothing else either. For 7 precursors, its temperatures of decomposition were a mean 219 K from the published ones (42% of the absolute temperature; +162 K with its sign), or 120 K (23%; +40 K) if their carbon can become graphite, against 85 K for guessing their median. Many of the published ones are only upper bounds, and one is disputed. On the old cases, which are no test of the changes, it grew the metal in 19 of the 24 that did (RPBE in 4, and rev-vdW-DF2 in 2 if every adsorbate crowds every other), and wrongly in 3 of the 11 that didn't. It was off by 78 K (16%; +58 K) in 18 lowest reported temperatures of growth, against 47 K for guessing, and by 267 K (50%; +255 K) in 8 of decomposition, or 126 K (24%; +37 K) with graphite, against 86 K. Temperatures outside 50 to 650 °C count as those ends, and without graphite 9 of the 15 precursors didn't decompose below 650 °C. Most of the processes that grew the metal burn the ligands of Ru, Rh or Ir, and none confirms the model's growth from a chloride, or of a silicide or an aluminide.", "Against the tabulated enthalpies of 26 whole reactions of 12 precursors (halides, carbonyls and RuO₄), for each molecule of precursor, the mean absolute error was 1.57 eV (47% of the mean size) in rev-vdW-DF2, 1.59 (47%) in r²SCAN+rVV10, 1.94 (57%) in optB88-vdW and 1.76 (52%) in RPBE. Every one was too far uphill in every method, so the methods' spread doesn't show this error. VASP repeated three of them in all but RPBE, and was a further 0.05 to 0.36 eV uphill (2% to 13% of the error). In rev-vdW-DF2, 93 differences between them of over 0.3 eV (5.1 on average) were 15% off, and 95% had the right sign. So rev-vdW-DF2 missed our pass mark (0.5 eV and 15%). For 3 that burn two precursors' ligands, the mean absolute error was 5.53 eV (8.9% of the mean size) in rev-vdW-DF2, 4.46 (7.1%) in r²SCAN+rVV10, 5.67 (9.1%) in optB88-vdW and 4.88 (7.8%) in RPBE. So rev-vdW-DF2 missed our pass mark (the same).", "Against 15 barriers of small molecules on Ru, Rh, Ir and NiAl, derived from measurements (three are those of functionals that match molecular beams, one of them RPBE), the mean absolute error was 0.41 eV (46% of the mean size) in rev-vdW-DF2, 0.50 (55%) in r²SCAN+rVV10, 0.35 (39%) in optB88-vdW and 0.16 (18%) in RPBE. On average rev-vdW-DF2 put the 7 from the gas 0.56 eV (77%) too low, the 5 splittings on the surface 0.29 eV (31%) too low and the 3 recombinations 0.28 eV (22%) too high. In rev-vdW-DF2, 29 differences between them of over 0.2 eV (0.87 on average) were 58% off, and 86% had the right sign. So rev-vdW-DF2 missed our pass mark (0.2 eV and 25%, with differences under 50% off and 85% right in sign). RPBE met it. Trends between faces are barely tested. No measured case had a halogen, a precursor or a large ligand, or was on Mo or a silicide.", "Against 9 binding energies of H, O and small molecules on Ru, Rh and Ir, derived from measurements, the mean absolute error was 0.33 eV (29% of the mean size) in rev-vdW-DF2, 0.49 (43%) in r²SCAN+rVV10, 0.33 (29%) in optB88-vdW and 0.29 (25%) in RPBE. In rev-vdW-DF2, all of them were too strong. RPBE's error is mostly that of NH₃ and two alkanes, which it binds too weakly or not at all. In rev-vdW-DF2, 7 differences between them of over 0.2 eV (0.61 on average) were 25% off, and 100% had the right sign. So rev-vdW-DF2 missed our pass mark (0.2 eV and 25%, with differences under 50% off and 85% right in sign). Trends between faces are barely tested. No measured case had a halogen, a precursor or a large ligand, or was on Mo or a compound."], "this_network": {"fragments": 95, "steps": {"with a saddle": 129, "with no saddle on their lowest proposed path": 3, "with an estimated top": 5, "dropped, since a fragment of theirs falls apart by itself": 1, "left out for want of a value": 2}, "layers": 16, "left_out": ["AlH2(acac)* → AlH2* + acac*", "HCl* + O* → OH* + Cl*"]}, "how_steps_are_given": "Each functional's list is the reaction energy and the barrier (electronic, in eV), and log10 of the rate constant per second at 200, 300 and 400 °C. All are for the bare face, and count from reactants that lie apart, so crowding changes them. A rate is the constant times each reactant's coverage, and a landing's is for one site at its dose's pressure. The bonds and the prefactor are rev-vdW-DF2's, and the prefactor goes with the electronic barrier at 300 °C. The lists of fastest steps rank only scissions, chosen transfers and desorption, and not additions or most other reverse steps, which may be faster.", "cycle": {"simulation": "rev-vdW-DF2's at 450 °C", "outcome": "self-limited growth, off the film's composition, with solid C favoured", "its last cycle's balance for each Ir atom, to two figures, without traces but with side reactions, which an endless supply of gas can make huge": "Ir(acac)(CO)2(g) + 1000 Al(CH3)2Cl(g) → 0.015 Ir2Al9(s) + 0.59 IrAl3(s) + 0.38 IrAl(s) + 0.43 AlH2(acac)(g) + 0.61 Al(CH3)Cl2(g) + 0.81 AlCl3(g) + 0.47 AlHCl2(g) + 1000 AlCl(g) + 0.16 CH3CHCHCCH(g) + 0.41 CH2CCHCCH(g) + 0.97 CH3CHCH2(g) + 19 CH3CCH(g) + 1.3 C2H4(g) + 990 C2H2(g) + 3.1 CO(g) + 2000 H2(g) + 0.91 CH3(g) + 1.3 CH4(g)", "route": "One closed route along that cycle's net flows, for one unit of IrAl3. Others run beside it, so its net reaction needn't be the balance. On balance this route takes up no H2.", "net": {"reaction": "Ir(acac)(CO)2(g) + 6 Al(CH3)2Cl(g) → IrAl3(s) + AlH2(acac)(g) + 2 AlCl3(g) + 6 C2H2(g) + 2 CO(g) + 11 H2(g)", "electronic energy, and free energy at 200, 300 and 400 °C with each gas at 1 bar, in eV": {"rev-vdW-DF2": [17.55, 7.09, 5.42, 3.72], "r²SCAN+rVV10": [19.04, 8.58, 6.91, 5.21], "optB88-vdW": [17.55, 7.09, 5.42, 3.73], "RPBE": [17.58, 7.12, 5.45, 3.76]}, "agreement": "The functionals agree on the sign at 300 °C, where they differ by up to 1.49 eV, or 26% of its mean size.", "by_other_methods": {"about": "Enthalpy at 298 K, partly from measurement. The gases and the solid's free atoms are in each method, in Gaussians, with rev-vdW-DF2's vibrations. The atoms condense by their elements' measured enthalpies of sublimation (CRC Handbook, 2000), and a compound forms from its elements in rev-vdW-DF2. It has no spin–orbit coupling, whose lowering of a heavy atom would put deposition further downhill. No rate or simulation uses it. Against the tabulated enthalpies of 12 reductions of gaseous halides and oxides by H₂, the mean absolute error was 0.46 eV (20% of the mean size) in ωB97M-V, 0.55 (23%) in ωB97M(2) and 0.35 (15%) in CCSD(T). So ωB97M-V missed our pass mark (0.5 eV and 15%). On the 26 reactions by which the slabs' methods were checked, the mean absolute error was 0.72 eV (21% of the mean size) in ωB97M-V, 0.85 (25%) in ωB97M(2) and 0.32 (9.4%) in CCSD(T). On the 3 that burn ligands, the mean absolute error was 1.68 eV (2.7% of the mean size) in ωB97M-V, 1.68 (2.7%) in ωB97M(2) and 0.32 (2.1%) in CCSD(T) (on the 1 that gave a value). No scored case had Rh or Ir.", "enthalpy_at_25_°C_eV": {"CCSD(T)": 14.67, "ωB97M-V": 15.66, "ωB97M(2)": 15.99}}}, "doses": [{"dose": "Ir(acac)(CO)2", "sum": "IrAl3(s) + Ir(acac)(CO)2(g) → 2 IrAl(s) + Al(acac)* + 2 CO(g)", "steps": [{"step": "Ir(acac)(CO)2(g) → Ir(acac)(CO)2*", "rev-vdW-DF2": [-2.72, 0.0, 3.6, 3.6, 3.6], "r²SCAN+rVV10": [-3.15, 0.0, 3.6, 3.6, 3.6], "optB88-vdW": [-2.68, 0.0, 3.6, 3.6, 3.6], "RPBE": [-0.92, 0.0, 3.6, 3.6, 3.6]}, {"step": "Ir(acac)(CO)2* → Ir(acac)(CO)* + CO*", "rev-vdW-DF2": [-0.54, 0.53, 7.5, 8.5, 9.2], "r²SCAN+rVV10": [-0.71, 0.53, 7.5, 8.5, 9.2], "optB88-vdW": [-0.46, 0.49, 7.9, 8.8, 9.5], "RPBE": [-0.02, 0.42, 8.6, 9.4, 10.0], "bonds_at_the_saddle": "Ir–C 3.19 Å", "log10_prefactor": 13.1}, {"step": "Ir(acac)(CO)* → Ir(CO)* + acac*", "rev-vdW-DF2": [0.06, 0.86, 5.6, 7.2, 8.3], "r²SCAN+rVV10": [0.21, 1.08, 3.3, 5.3, 6.7], "optB88-vdW": [-0.01, 0.71, 7.3, 8.6, 9.5], "RPBE": [-0.08, 0.28, 11.8, 12.3, 12.7], "bonds_at_the_saddle": "Ir–O 3.54 Å", "log10_prefactor": 14.8}, {"step": "Ir(CO)* → Ir* + CO*", "rev-vdW-DF2": [0.16, 0.66, 5.6, 6.8, 7.7], "r²SCAN+rVV10": [0.14, 0.62, 6.0, 7.2, 8.0], "optB88-vdW": [0.18, 0.73, 4.9, 6.2, 7.2], "RPBE": [0.21, 0.85, 3.6, 5.1, 6.2], "bonds_at_the_saddle": "Ir–C 2.38 Å", "log10_prefactor": 12.6}, {"step": "CO* → CO(g)", "times": "2", "rev-vdW-DF2": [2.19, 2.19, -6.7, -2.8, -0.1], "r²SCAN+rVV10": [2.42, 2.42, -9.0, -4.7, -1.7], "optB88-vdW": [2.11, 2.11, -5.8, -2.0, 0.6], "RPBE": [1.85, 1.85, -3.1, 0.2, 2.5], "log10_prefactor": 16.5}, {"step": "Ir* → Ir(s)", "reaction_energy_eV": {"rev-vdW-DF2": -1.71, "r²SCAN+rVV10": -1.82, "optB88-vdW": -1.55, "RPBE": -1.53}}, {"step": "Al* + acac* → Al(acac)*", "rev-vdW-DF2": [-1.41, 3.2, 5.1, 6.5], "r²SCAN+rVV10": [-1.5, 1.2, 1.6, 3.9, 5.4], "optB88-vdW": [-1.55, 0.95, 4.2, 6.0, 7.3], "RPBE": [-2.44, 0.68, 7.1, 8.4, 9.3], "bonds_at_the_saddle": "Al–O 3.12 Å", "log10_prefactor": 14.4}, {"step": "1/2 IrAl3(s) → 1/2 IrAl(s) + Al*", "times": "4", "reaction_energy_eV": {"rev-vdW-DF2": -0.5, "r²SCAN+rVV10": -0.49, "optB88-vdW": -0.49, "RPBE": -0.29}}, {"step": "1/3 Ir(s) + Al* → 1/3 IrAl3(s)", "times": "3", "reaction_energy_eV": {"rev-vdW-DF2": 0.01, "r²SCAN+rVV10": -0.05, "optB88-vdW": 0.0, "RPBE": -0.2}}]}, {"dose": "Al(CH3)2Cl", "sum": "2 IrAl(s) + Al(acac)* + 6 Al(CH3)2Cl(g) → 2 IrAl3(s) + AlH2(acac)(g) + 2 AlCl3(g) + 6 C2H2(g) + 11 H2(g)", "steps": [{"step": "Al(CH3)2Cl(g) → Al(CH3)2Cl*", "times": "6", "rev-vdW-DF2": [-1.93, 0.0, 4.7, 4.9, 4.8], "r²SCAN+rVV10": [-2.2, 0.0, 4.0, 4.8, 4.8], "optB88-vdW": [-1.87, 0.0, 4.5, 4.9, 4.8], "RPBE": [-0.87, 0.0, 4.9, 4.9, 4.8]}, {"step": "Al(CH3)2Cl* → Al(CH3)Cl* + CH3*", "times": "6", "note": "Its top isn't a converged saddle, but is held where a learned potential's was.", "rev-vdW-DF2": [-0.21, 0.16, 12.4, 12.7, 12.9], "r²SCAN+rVV10": [-0.16, 0.23, 11.6, 12.1, 12.4], "optB88-vdW": [-0.23, 0.11, 12.9, 13.1, 13.1], "RPBE": [-0.32, 0.04, 13.0, 13.1, 13.1], "log10_prefactor": 14.1}, {"step": "Al(CH3)Cl* → Al(CH3)* + Cl*", "times": "4", "rev-vdW-DF2": [0.1, 0.19, 10.5, 10.8, 11.1], "r²SCAN+rVV10": [0.02, 0.14, 11.0, 11.3, 11.4], "optB88-vdW": [0.18, 0.23, 10.0, 10.5, 10.8], "RPBE": [0.16, 0.26, 9.8, 10.3, 10.6], "bonds_at_the_saddle": "Al–Cl 2.67 Å", "log10_prefactor": 12.5}, {"step": "Al(CH3)Cl* → AlCl* + CH3*", "times": "2", "note": "Its lowest proposed path had no saddle. Any further barrier is the height of a pose on that path over the lowest one.", "rev-vdW-DF2": [-0.11, 0.36, 8.8, 9.5, 10.0], "r²SCAN+rVV10": [-0.19, 0.21, 10.3, 10.8, 11.1], "optB88-vdW": [-0.04, 0.49, 7.3, 8.2, 8.9], "RPBE": [-0.11, 0.47, 7.6, 8.5, 9.1], "log10_prefactor": 12.6}, {"step": "Al(CH3)* → Al* + CH3*", "times": "4", "rev-vdW-DF2": [0.83, 1.61, -4.8, -1.8, 0.3], "r²SCAN+rVV10": [0.93, 1.88, -7.7, -4.2, -1.7], "optB88-vdW": [0.87, 1.64, -5.1, -2.0, 0.1], "RPBE": [1.12, 1.93, -8.1, -4.6, -2.1], "bonds_at_the_saddle": "Al–C 2.67 Å", "log10_prefactor": 12.4}, {"step": "AlCl* + Cl* → AlCl2*", "times": "2", "rev-vdW-DF2": [-0.11, 0.16, 10.7, 11.0, 11.2], "r²SCAN+rVV10": [-0.04, 0.18, 10.4, 10.8, 11.0], "optB88-vdW": [-0.19, 0.13, 11.1, 11.3, 11.5], "RPBE": [-0.18, 0.16, 10.7, 11.0, 11.2], "bonds_at_the_saddle": "Al–Cl 2.67 Å", "log10_prefactor": 12.4}, {"step": "AlCl2* + Cl* → AlCl3*", "times": "2", "rev-vdW-DF2": [0.02, 0.27, 9.2, 9.7, 10.1], "r²SCAN+rVV10": [0.01, 0.17, 10.4, 10.7, 10.9], "optB88-vdW": [-0.02, 0.3, 8.9, 9.5, 9.9], "RPBE": [0.01, 0.37, 8.2, 8.9, 9.4], "bonds_at_the_saddle": "Al–Cl 3.45 Å", "log10_prefactor": 12.2}, {"step": "AlCl3* → AlCl3(g)", "times": "2", "rev-vdW-DF2": [2.08, 2.08, -4.7, -1.1, 1.5], "r²SCAN+rVV10": [2.29, 2.29, -7.0, -2.9, -0.1], "optB88-vdW": [2.08, 2.08, -4.7, -1.1, 1.5], "RPBE": [1.08, 1.08, 5.9, 7.7, 9.0], "log10_prefactor": 17.2}, {"step": "1/2 IrAl(s) + Al* → 1/2 IrAl3(s)", "times": "4", "reaction_energy_eV": {"rev-vdW-DF2": 0.5, "r²SCAN+rVV10": 0.49, "optB88-vdW": 0.49, "RPBE": 0.29}}, {"step": "CH3* → CH2* + H*", "times": "12", "rev-vdW-DF2": [-0.05, 0.48, 8.1, 8.8, 9.3], "r²SCAN+rVV10": [-0.17, 0.39, 9.1, 9.6, 10.0], "optB88-vdW": [0.07, 0.62, 6.6, 7.6, 8.2], "RPBE": [0.08, 0.59, 7.0, 7.8, 8.5], "bonds_at_the_saddle": "C–H 1.55 Å", "log10_prefactor": 13.0}, {"step": "CH2* → CH* + H*", "times": "12", "rev-vdW-DF2": [-0.15, 0.59, 7.9, 8.8, 9.5], "r²SCAN+rVV10": [-0.21, 0.63, 7.5, 8.5, 9.2], "optB88-vdW": [-0.09, 0.59, 7.9, 8.8, 9.5], "RPBE": [-0.16, 0.7, 6.7, 7.9, 8.7], "bonds_at_the_saddle": "C–H 1.48 Å", "log10_prefactor": 14.0}, {"step": "Al(acac)* + H* → AlH(acac)*", "rev-vdW-DF2": [0.04, 0.22, 10.9, 11.2, 11.5], "r²SCAN+rVV10": [0.0, 0.21, 11.0, 11.4, 11.6], "optB88-vdW": [0.04, 0.25, 10.6, 11.0, 11.3], "RPBE": [0.04, 0.25, 10.5, 11.0, 11.2], "bonds_at_the_saddle": "Al–H 3.02 Å", "log10_prefactor": 13.2}, {"step": "AlH(acac)* + H* → AlH2(acac)*", "rev-vdW-DF2": [0.17, 0.33, 9.4, 10.0, 10.4], "r²SCAN+rVV10": [0.13, 0.31, 9.6, 10.1, 10.5], "optB88-vdW": [0.17, 0.36, 9.1, 9.7, 10.1], "RPBE": [0.17, 0.36, 9.1, 9.7, 10.1], "bonds_at_the_saddle": "Al–H 2.80 Å", "log10_prefactor": 12.9}, {"step": "AlH2(acac)* → AlH2(acac)(g)", "rev-vdW-DF2": [3.68, 3.68, -20.6, -13.9, -9.3], "r²SCAN+rVV10": [4.31, 4.31, -27.2, -19.4, -13.9], "optB88-vdW": [3.53, 3.53, -19.0, -12.6, -8.1], "RPBE": [2.8, 2.8, -11.2, -6.2, -2.7], "log10_prefactor": 18.5}, {"step": "2 CH* → C2H2*", "times": "6", "rev-vdW-DF2": [-1.17, 0.81, 3.3, 4.8, 5.9], "r²SCAN+rVV10": [-1.2, 0.86, 2.7, 4.4, 5.5], "optB88-vdW": [-1.25, 0.73, 4.1, 5.5, 6.5], "RPBE": [0.98, 1.5, 3.4, 4.7], "bonds_at_the_saddle": "C–C 2.18 Å", "log10_prefactor": 12.0}, {"step": "C2H2* → C2H2(g)", "times": "6", "rev-vdW-DF2": [2.75, 2.75, -11.4, -6.5, -3.0], "r²SCAN+rVV10": [3.1, 3.1, -15.1, -9.5, -5.6], "optB88-vdW": [2.6, 2.6, -9.8, -5.1, -1.8], "RPBE": [2.08, 2.08, -4.2, -0.5, 2.1], "log10_prefactor": 17.7}, {"step": "2 H* → H2*, with no saddle by assumption", "times": "11", "note": "Many starts of H2* fell apart as they relaxed on the learned potential PET-MAD, so the simulation lets it split and rejoin with no saddle, beside any path that has one. DFT didn't test that.", "reaction_energy_eV": {"rev-vdW-DF2": 1.2, "r²SCAN+rVV10": 1.43, "optB88-vdW": 1.09, "RPBE": 1.04}}, {"step": "H2* → H2(g)", "times": "11", "rev-vdW-DF2": [0.04, 0.04, 11.7, 11.6, 11.5], "r²SCAN+rVV10": [0.04, 0.04, 11.7, 11.6, 11.5], "optB88-vdW": [0.06, 0.06, 11.5, 11.5, 11.4], "RPBE": [-0.01, 0.0, 12.2, 12.0, 11.9], "log10_prefactor": 11.9}]}]}, "competing_reactions": {"fastest_steps_of_each_reactant_and_ligand": {"Ir(acac)(CO)2*": [{"step": "Ir(acac)(CO)2* → Ir(acac)(CO)* + CO*", "values": "as above"}, {"step": "Ir(acac)(CO)2* → Ir(CH3C(O)CHC(CH2)O)(CO)2* + H*", "rev-vdW-DF2": [-0.55, 0.75, 5.4, 6.5, 7.2], "r²SCAN+rVV10": [-0.6, 0.77, 5.2, 6.3, 7.1], "optB88-vdW": [-0.47, 0.84, 4.5, 5.7, 6.6], "RPBE": [0.13, 1.39, -1.4, 0.8, 2.4], "bonds_at_the_saddle": "C–H 1.51 Å", "log10_prefactor": 13.1}, {"step": "Ir(acac)(CO)2* → Ir(CO)2* + acac*", "note": "Its top is the highest of several saddles.", "rev-vdW-DF2": [0.95, 1.7, 3.4, 4.6], "r²SCAN+rVV10": [-0.5, 1.06, 0.6, 2.5, 3.8], "optB88-vdW": [0.9, 2.3, 3.9, 5.0], "RPBE": [-0.12, 1.48, -4.0, -1.3, 0.6], "bonds_at_the_saddle": "Ir–O 2.10 Å", "log10_prefactor": 11.8}, {"step": "Ir(acac)(CO)2* → Ir(acac)(CO)2(g)", "rev-vdW-DF2": [2.72, 2.72, -9.5, -4.6, -1.1], "r²SCAN+rVV10": [3.15, 3.15, -14.1, -8.4, -4.4], "optB88-vdW": [2.68, 2.68, -9.1, -4.2, -0.8], "RPBE": [0.92, 0.92, 9.6, 11.2, 12.3], "log10_prefactor": 19.3}], "Al(CH3)2Cl*": [{"step": "Al(CH3)2Cl* → Al(CH3)Cl* + CH3*", "values": "as above"}, {"step": "Al(CH3)2Cl* → Al(CH3)2* + Cl*", "rev-vdW-DF2": [0.28, 8.0, 8.9, 9.6], "r²SCAN+rVV10": [0.23, 0.5, 8.1, 9.0, 9.7], "optB88-vdW": [0.35, 0.56, 7.5, 8.5, 9.3], "RPBE": [0.3, 0.47, 8.4, 9.3, 9.9], "bonds_at_the_saddle": "Al–Cl 4.57 Å", "log10_prefactor": 13.4}, {"step": "Al(CH3)2Cl* → Al(CH3)2Cl(g)", "rev-vdW-DF2": [1.93, 1.93, -1.3, 2.1, 4.5], "r²SCAN+rVV10": [2.2, 2.2, -4.2, -0.3, 2.4], "optB88-vdW": [1.87, 1.87, -0.6, 2.7, 4.9], "RPBE": [0.87, 0.87, 10.0, 11.4, 12.4], "log10_prefactor": 19.1}], "H2*": [{"step": "H2* → 2 H*, with no saddle by assumption", "note": "Many starts of H2* fell apart as they relaxed on the learned potential PET-MAD, so the simulation lets it split and rejoin with no saddle, beside any path that has one. DFT didn't test that.", "reaction_energy_eV": {"rev-vdW-DF2": -1.2, "r²SCAN+rVV10": -1.43, "optB88-vdW": -1.09, "RPBE": -1.04}}, {"step": "H2* → H2(g)", "values": "as above"}, {"step": "H2* → 2 H*", "rev-vdW-DF2": [-1.2, 0.11, 10.2, 10.4, 10.5], "r²SCAN+rVV10": [-1.43, 0.03, 11.0, 11.0, 11.1], "optB88-vdW": [-1.09, 0.13, 10.0, 10.2, 10.3], "RPBE": [-1.04, 0.21, 9.1, 9.5, 9.8], "bonds_at_the_saddle": "H–H 0.77 Å", "log10_prefactor": 11.3}], "acac*": [{"step": "acac* → CH3CCHC(CH3)O* + O*", "rev-vdW-DF2": [-0.26, 0.33, 9.6, 10.2, 10.6], "r²SCAN+rVV10": [-0.3, 0.38, 9.1, 9.8, 10.2], "optB88-vdW": [-0.31, 0.25, 10.5, 10.9, 11.2], "RPBE": [-0.28, 0.42, 8.7, 9.4, 9.9], "bonds_at_the_saddle": "C–O 1.87 Å", "log10_prefactor": 13.1}, {"step": "acac* → CH3C(O)CHC(CH2)O* + H*", "rev-vdW-DF2": [-0.39, 0.64, 7.4, 8.4, 9.1], "r²SCAN+rVV10": [-0.47, 0.56, 8.2, 9.1, 9.7], "optB88-vdW": [-0.38, 0.67, 7.0, 8.1, 8.9], "RPBE": [-0.39, 0.62, 7.5, 8.5, 9.2], "bonds_at_the_saddle": "C–H 1.44 Å", "log10_prefactor": 14.0}], "CO*": [{"step": "CO* → CO(g)", "values": "as above"}, {"step": "CO* → C* + O*", "rev-vdW-DF2": [1.5, 2.81, -17.1, -12.0, -8.4], "r²SCAN+rVV10": [1.54, 3.0, -19.1, -13.7, -9.8], "optB88-vdW": [1.4, 2.82, -17.2, -12.1, -8.5], "RPBE": [2.09, 3.19, -21.1, -15.4, -11.3], "bonds_at_the_saddle": "C–O 1.79 Å", "log10_prefactor": 12.7}], "CH3*": [{"step": "CH3* → CH2* + H*", "values": "as above"}, {"step": "CH3* → CH3(g)", "rev-vdW-DF2": [2.04, 2.04, -4.9, -1.3, 1.1], "r²SCAN+rVV10": [1.93, 1.93, -3.6, -0.3, 2.0], "optB88-vdW": [1.99, 1.99, -4.3, -0.9, 1.5], "RPBE": [1.58, 1.58, 0.1, 2.8, 4.6], "log10_prefactor": 16.6}]}, "the_precursor_alone": {"about": "One dose and purge of the precursor on the clean face at 400 °C, in rev-vdW-DF2's simulation.", "gases_given_off_less_taken_up_per_nm2": {"H2(g)": 4.7, "CO(g)": 3.9, "Ir(acac)(CO)2(g)": -2.0, "CH3C(O)CHCCH2(g)": 0.079}, "left_on_each_nm2": {"O*": 3.8, "CHCCHCC*": 1.9, "Ir*": 0.063}, "one_of_its_routes": "Ir(acac)(CO)2(g) → Ir(s) + CHCCHCC* + 2 CO(g) + 5/2 H2(g) + 2 O*", "steps": [{"step": "Ir(acac)(CO)2(g) → Ir(acac)(CO)2*", "values": "as above"}, {"step": "Ir(acac)(CO)2* → Ir(acac)(CO)* + CO*", "values": "as above"}, {"step": "Ir(acac)(CO)* → Ir(CO)* + acac*", "values": "as above"}, {"step": "acac* → CH3CCHC(CH3)O* + O*", "values": "as above"}, {"step": "CH3CCHC(CH3)O* → CH3CCHCCH3* + O*", "rev-vdW-DF2": [-0.52, 0.48, 7.9, 8.7, 9.3], "r²SCAN+rVV10": [-0.55, 0.54, 7.2, 8.2, 8.9], "optB88-vdW": [-0.64, 0.41, 8.5, 9.3, 9.8], "RPBE": [-0.5, 0.62, 6.3, 7.4, 8.2], "bonds_at_the_saddle": "C–O 1.75 Å", "log10_prefactor": 12.9}, {"step": "CH3CCHCCH3* → CH3CCHCCH2* + H*", "rev-vdW-DF2": [0.3, 1.13, 2.0, 3.8, 5.1], "r²SCAN+rVV10": [0.23, 1.17, 1.6, 3.5, 4.8], "optB88-vdW": [0.42, 1.22, 1.0, 3.0, 4.4], "RPBE": [0.49, 1.3, 0.2, 2.3, 3.8], "bonds_at_the_saddle": "C–H 1.54 Å", "log10_prefactor": 13.7}, {"step": "CH3CCHCCH2* → CH3CCHCCH* + H*", "rev-vdW-DF2": [-0.34, 0.48, 9.0, 9.7, 10.2], "r²SCAN+rVV10": [0.48, 8.9, 9.6, 10.1], "optB88-vdW": [-0.25, 8.6, 9.4, 9.9], "RPBE": [-0.24, 0.56, 8.1, 9.0, 9.6], "bonds_at_the_saddle": "C–H 1.55 Å", "log10_prefactor": 13.9}, {"step": "CH3CCHCCH* → CH2CCHCCH* + H*", "rev-vdW-DF2": [0.08, 0.88, 3.6, 5.0, 6.1], "r²SCAN+rVV10": [0.08, 0.93, 3.1, 4.6, 5.7], "optB88-vdW": [0.1, 0.94, 3.0, 4.5, 5.6], "RPBE": [0.25, 1.06, 1.7, 3.4, 4.7], "bonds_at_the_saddle": "C–H 1.52 Å", "log10_prefactor": 12.8}, {"step": "CH2CCHCCH* → CHCCHCCH* + H*", "rev-vdW-DF2": [-0.09, 0.53, 8.7, 9.4, 10.0], "r²SCAN+rVV10": [-0.15, 0.47, 9.3, 10.0, 10.5], "optB88-vdW": [0.01, 0.67, 7.2, 8.3, 9.0], "RPBE": [-0.05, 0.56, 8.4, 9.2, 9.8], "bonds_at_the_saddle": "C–H 1.48 Å", "log10_prefactor": 14.1}, {"step": "CHCCHCCH* → CHCCHCC* + H*", "rev-vdW-DF2": [0.14, 1.25, 1.5, 3.6, 5.2], "r²SCAN+rVV10": [0.01, 1.31, 1.0, 3.2, 4.8], "optB88-vdW": [0.19, 1.23, 1.8, 3.9, 5.3], "RPBE": [0.15, 1.25, 1.5, 3.6, 5.2], "bonds_at_the_saddle": "C–H 1.38 Å", "log10_prefactor": 14.7}, {"step": "Ir(CO)* → Ir* + CO*", "values": "as above"}, {"step": "CO* → CO(g)", "times": "2", "values": "as above"}, {"step": "2 H* → H2*, with no saddle by assumption", "times": "5/2", "values": "as above"}, {"step": "H2* → H2(g)", "times": "5/2", "values": "as above"}, {"step": "Ir* → Ir(s)", "values": "as above"}]}, "by_thermodynamics": {"about": "Each reactant's most favourable overall reaction by itself or with the film, whatever its rate, among the calculated solids and this network's gases, by rev-vdW-DF2's free energy at 300 °C.", "Ir(acac)(CO)2": {"reaction": "8/3 IrAl(s) + Ir(acac)(CO)2(g) → 4/3 Al2O3(s) + 11/3 Ir(s) + 21/4 C(s) + 7/4 CH4(g)", "electronic energy, and free energy at 200, 300 and 400 °C with each gas at 1 bar, in eV": {"rev-vdW-DF2": [-11.32, -10.96, -10.86, -10.76], "r²SCAN+rVV10": [-12.01, -11.65, -11.56, -11.46], "optB88-vdW": [-11.88, -11.52, -11.43, -11.33], "RPBE": [-7.73, -7.38, -7.28, -7.18]}, "agreement": "The functionals agree on the sign at 300 °C, where they differ by up to 4.28 eV, or 42% of its mean size."}, "Al(CH3)2Cl": {"reaction": "1/3 IrAl(s) + Al(CH3)2Cl(g) → 1/3 AlCl3(s) + 1/3 IrAl3(s) + 1/2 C(s) + 3/2 CH4(g)", "electronic energy, and free energy at 200, 300 and 400 °C with each gas at 1 bar, in eV": {"rev-vdW-DF2": [-1.32, -1.18, -1.15, -1.12], "r²SCAN+rVV10": [-1.44, -1.29, -1.27, -1.24], "optB88-vdW": [-1.29, -1.14, -1.12, -1.09], "RPBE": [-0.86, -0.71, -0.69, -0.66]}, "agreement": "The functionals agree on the sign at 300 °C, where they differ by up to 0.58 eV, or 55% of its mean size."}, "H2": "none"}, "decomposition_in_the_gas": {"method": "Single points in Gaussian bases in our DFT code, on PBE0-D3(BJ) structures, for the single steps that a search with the learned potential OrbMol-v2 found likeliest. Saddles have transition-state theory's rates, and bonds that break without one a ceiling, from rejoining at every collision. The rates are for 10 Pa of the vapour in 100 Pa of N2, and are forward ones alone, so less is lost where the products rejoin. Surfaces, chains and routes of several steps aren't counted, and can be far faster. Against 5 measured rates of silanes' and aluminium alkyls' eliminations at high pressure, the rates were off by a mean factor of 18.1 in ωB97M-V, 19.8 in PBE0-D3(BJ) and 86.0 in r²SCAN-D4. As free-energy barriers, in ωB97M-V, 8 differences between them of over 0.2 eV (0.68 on average) were 29% off, and 100% had the right sign. So ωB97M-V missed our pass mark (tenfold, with differences under 50% off and 85% right in sign). No transition metal's rate was checked, nor the slowing at low pressure. These rates aren't in the simulation.", "Ir(acac)(CO)2": {"fastest_at_400_°C": "Ir(acac)(CO)2 → Ir(acac)(CO) + CO", "log10 of a ceiling on the calculated channels' forward rate per second at 200, 300 and 400 °C": {"ωB97M-V": [-11.7, -6.4, -2.7], "PBE0-D3(BJ)": [-14.8, -9.0, -5.0], "r²SCAN-D4": [-15.8, -9.8, -5.7], "ωB97M(2)": [-13.8, -8.1, -4.2], "CCSD(T)": [-12.9, -7.4, -3.6]}}, "Al(CH3)2Cl": {"fastest_at_400_°C": "Al(CH3)2Cl → Al(CH3)Cl + CH3", "doubts": ["Some of these results are doubtful; see the notes after them."], "log10 of a ceiling on the calculated channels' forward rate per second at 200, 300 and 400 °C": {"ωB97M-V": [-21.8, -14.8, -9.9], "PBE0-D3(BJ)": [-19.4, -12.7, -8.2], "r²SCAN-D4": [-18.0, -11.5, -7.2], "ωB97M(2)": [-21.3, -14.4, -9.6], "CCSD(T)": [-20.6, -13.8, -9.1]}, "notes_on_the_results": {"doubts": ["The splitting of Al2(CH3)4Cl2 isn't counted as decomposition. In ωB97M-V, 0.942% of the formula units in 10 Pa are single Al(CH3)2Cl at 100 °C, and 100% at 400 °C. The total lacks their reactions with each other, and the oligomers' own channels."]}}, "H2": {"fastest_at_400_°C": "H2 → 2 H", "log10 of a ceiling on the calculated channels' forward rate per second at 200, 300 and 400 °C": {"ωB97M-V": [-39.8, -31.6, -25.8], "PBE0-D3(BJ)": [-38.0, -30.1, -24.5], "r²SCAN-D4": [-39.4, -31.3, -25.6], "ωB97M(2)": [-39.8, -31.6, -25.8], "CCSD(T)": [-40.2, -31.9, -26.1]}}}}, "simulated_growth": {"about": "Simulated every 25 °C. Growth is the metal's atoms a nm² in the last cycle, and counts from 0.15. It's unlimited, as in chemical vapour deposition, if it's over 30 or if a dose of the precursor by itself still deposits over a quarter as much after 200 to 1,900 s of it, on the shared steps, which lack any traps or routes that this cycle's add. That deposit may then still be changing, by tenfold or more. What one reactant deposits otherwise is named at about that share, and etching is a net loss of the metal. Such rates assume an endless supply of gas. Self-limited growth needn't be saturated, since the cycle may clear the residues that stop a reactant by itself. A window is where growth is self-limited, the metal's share of the deposit is within 9 at.% of the film's, the precursor doesn't go on depositing with its residues, and no foreign solid is named. One is named only if it's favoured at the end of every dose (in unlimited growth, of the precursor's), among the elements and the incomplete set of compounds, nearly all binary, that were calculated. The face also has to hold over one atom a nm² of each of its foreign elements, even if only in whole ligands, so a solid may be favoured within a window too. Of several, the one that gains most for each of its atoms is named, though another may be more stable. Wherever growth passed those tests as self-limited, up to five cycles were also run with the precursor's dose 100 times as long, and likewise with that of any co-reactant with Al or Zn. The precursor's part of a deposit is its metal, and that co-reactant's is all the rest. Unless that part was then under 4.5 atoms a nm², or under 7.5 times the usual growth, whole runs followed with the dose 10 and 100 times as long, and one that swings gives its mean. A rise from one length to the next is steep if each usual dose's length adds over 0.15 atoms a nm², and over a quarter of the usual growth. Growth doesn't count as self-limited where that part passes 45 atoms a nm² (80 for the precursor on a metal, with a co-reactant of Si or B, or with one of Al or Zn where the precursor alone deposits under 0.15) with or after a steep rise, even if it then levels off. Where the hundredfold dose gave under 45, but over 13.5 and over 22.5 times the usual growth, a dose 1,000 times as long was run too, which counts only if its own rise is steep. All those runs start from the clean face, which a longer dose can poison sooner, so a rise can be missed. The amounts are given up to 400 °C, and not for the further runs. All four functionals put every checked deposition from a halide, a carbonyl or RuO4 too far uphill, by about half of its enthalpy's mean size, so a lack of growth, or etching, may be false even where they agree.", "doubt": "Any metal from the precursor by itself grows at this compound face's rates, though it would soon cover the face, so such growth may be false. The precursor's carbon has no sink in the model's main runs, so any that stays shuts the face, and limits the growth by assumption. A lack of deposition by the precursor alone, or a window's upper end, is therefore no sign that it's stable. In the other limit, if its carbon can also become graphite with no barrier, which may be too easy, the precursor alone still stops up to 650 °C in rev-vdW-DF2. Other residues, or fragments that don't reach bare C, can still shut the face, so that is no sign of stability either. No calculated solid limits how fast AlHCl2 can leave, so that volatility is assumed. Whether rev-vdW-DF2 has a window rests on which adsorbates are assumed to crowd each other.", "rev-vdW-DF2": {"outcomes": {"50 to 175 °C": "no growth of IrAl, with solid Al2O3 favoured", "200 to 425 °C": "no growth of IrAl", "450 to 500 °C": "self-limited growth, off the film's composition, with solid C favoured", "525 to 650 °C": "self-limited growth, off the film's composition"}, "°C": [100, 150, 200, 250, 300, 350, 400], "Ir in a cycle": [0, 0.0055, 0.031, 0.09, 0.089, 0.046, 0.035], "Al in a cycle": [0, 0, 0.031, 0.17, 0.14, 0.1, 0.11], "Ir from the precursor alone, with no sink for its carbon": [0.0086, 0, 0, 0, 0, 0, 0], "Ir from the precursor alone, if its residues can form solids, and its carbon graphite, with no barrier": [0.0086, 0, 0, 0, 0, 0, 0], "still_changing_in_the_last_cycle": "100, 175 and 400 °C", "C left in broken ligands by its first dose": [6.8, 6.9, 10, 9.8, 9.3, 9.3, 9.4], "at_400_°C_where_the_cycles_give_no_growth": {"left_on_each_nm2": {"Al*": 7.8, "AlCl*": 6.5, "CHCCHCC*": 3.5}, "most_limiting_step": "AlCl* → AlCl(g), in the dose and purge of Al(CH3)2Cl. Its barrier on the bare face is 3.32 eV. Made ten times faster both ways, it raises the growth a few cycles later from 0.035 to 0.099, the most of 56 tried that pile up no residue. Over the last 20 of 200 more cycles the mean growth is 0.075 with that haste, and 0.036 without."}}, "r²SCAN+rVV10": {"outcomes": {"50 to 225 °C": "no growth of IrAl, with solid Al2O3 favoured", "250 to 475 °C": "no growth of IrAl", "500 to 600 °C": "self-limited growth", "625 to 650 °C": "self-limited growth, off the film's composition"}, "°C": [100, 150, 200, 250, 300, 350, 400], "Ir in a cycle": [0, 0, 0, 0.02, 0.088, 0.095, 0.046], "Al in a cycle": [0, 0, 0, 0.02, 0.088, 0.11, 0.17], "Ir from the precursor alone, with no sink for its carbon": [0, 0, 0, 0, 0, 0, 0], "Ir from the precursor alone, if its residues can form solids, and its carbon graphite, with no barrier": [0, 0, 0, 0, 0, 0, 0], "still_changing_in_the_last_cycle": "400 to 450 °C", "C left in broken ligands by its first dose": [8.2, 8.1, 9.2, 11, 11, 11, 10], "at_400_°C_where_the_cycles_give_no_growth": {"left_on_each_nm2": {"AlCl*": 7.4, "Al*": 6.2, "CHCCHCC*": 3.5}}}, "optB88-vdW": {"outcomes": {"50 to 225 °C": "no growth of IrAl, with solid Al2O3 favoured", "250 °C": "self-limited growth, with solid Al2O3 favoured", "275 to 375 °C": "self-limited growth, off the film's composition", "400 °C": "self-limited growth", "425 to 475 °C": "self-limited growth, with solid C favoured", "500 to 650 °C": "self-limited growth, off the film's composition"}, "°C": [100, 150, 200, 250, 300, 350, 400], "Ir in a cycle": [0.015, 0.025, 0.12, 0.15, 0.17, 0.23, 0.48], "Al in a cycle": [0.016, 0.021, 0.12, 0.18, 0.33, 0.6, 0.61], "Ir from the precursor alone, with no sink for its carbon": [0.0085, 0, 0, 0, 0, 0, 0], "Ir from the precursor alone, if its residues can form solids, and its carbon graphite, with no barrier": [0.0085, 0, 0, 0, 0, 0, 0], "still_changing_in_the_last_cycle": "100 °C", "C left in broken ligands by its first dose": [6.2, 6.8, 10, 9.9, 9.7, 9.7, 9.6], "at_225_°C_where_the_cycles_give_no_growth": {"left_on_each_nm2": {"AlCl*": 7.6, "O*": 4.0, "Al*": 4.0, "CHCCHCC*": 1.6}}}, "RPBE": {"outcomes": {"50 to 200 °C": "no growth of IrAl, with solid Al2O3 favoured", "225 to 275 °C": "self-limited growth, with solid Al2O3 favoured", "300 to 600 °C": "self-limited growth", "625 °C": "unlimited growth, with solid Al2O3 favoured", "650 °C": "growth; the deposit rises steeply with a longer dose of Ir(acac)(CO)2, to several layers"}, "°C": [100, 150, 200, 250, 300, 350, 400], "Ir in a cycle": [0, 0.0077, 0.14, 0.97, 1.9, 2.1, 2.4], "Al in a cycle": [0, 0, 0.11, 0.99, 1.9, 2.1, 2.4], "Ir from the precursor alone, with no sink for its carbon": [0.011, 0.0068, 0, 0, 0, 0, 0], "Ir from the precursor alone, if its residues can form solids, and its carbon graphite, with no barrier": [0.011, 0.0068, 0, 0, 0, 0, 0], "earlier_cycles_that_did_grow_where_the_last_doesn't,_if_ten_or_more": {"200 °C": 13}, "C left in broken ligands by its first dose": [5.9, 4.7, 5.3, 8.8, 9.1, 8.8, 7.6], "at_200_°C_where_the_cycles_give_no_growth": {"left_on_each_nm2": {"O*": 7.0, "AlCl*": 6.7}, "most_limiting_step": "CH* + O* → HCO*, in the dose and purge of Al(CH3)2Cl. Its barrier on the bare face is 1.06 eV. Made ten times faster both ways, it raises the growth a few cycles later from 0.14 to 0.26, the most of 37 tried that pile up no residue. Over the last 20 of 200 more cycles the mean growth is 0.27 with that haste, and 0.14 without."}}, "rev-vdW-DF2, if every adsorbate crowds every other": {"50 °C": "no growth of IrAl, with solid Al2O3 favoured", "75 to 175 °C": "no growth of IrAl", "200 °C": "self-limited growth, with solid Al2O3 favoured", "225 to 650 °C": "self-limited growth"}, "rev-vdW-DF2, if a metal atom can join or leave the film with one halogen, as at a kink": {"50 to 175 °C": "no growth of IrAl, with solid Al2O3 favoured", "200 to 425 °C": "no growth of IrAl", "450 to 500 °C": "self-limited growth, off the film's composition, with solid C favoured", "525 to 650 °C": "self-limited growth, off the film's composition"}}, "one_simulated_cycle": {"about": "Cycle 100 of rev-vdW-DF2's simulation at 450 °C, on each nm². Only the largest amounts are given.", "doses": [{"dose": "Ir(acac)(CO)2", "gases_given_off_less_taken_up": {"CO(g)": 0.46, "H2(g)": 0.33, "Ir(acac)(CO)2(g)": -0.23, "AlCl(g)": 0.028}, "left_after_its_purge": {"Al*": 5.8, "AlCl*": 5.7, "CHCCHCC*": 3.2, "C2*": 0.35, "O*": 0.26, "Al(acac)*": 0.099}, "change_in_solids": {"IrAl(s)": 0.37, "IrAl3(s)": -0.14}}, {"dose": "Al(CH3)2Cl", "gases_given_off_less_taken_up": {"H2(g)": 460, "Al(CH3)2Cl(g)": -230, "AlCl(g)": 230, "C2H2(g)": 230, "CH3CCH(g)": 4.3, "CH4(g)": 0.26, "CO(g)": 0.25}, "left_after_its_purge": {"AlCl*": 6.2, "Al*": 5.9, "CHCCHCC*": 3.6}, "change_in_solids": {"IrAl(s)": -0.28, "IrAl3(s)": 0.28}}, {"dose": "H2", "gases_given_off_less_taken_up": {"H2(g)": -1.0, "AlCl(g)": 0.53, "C2H4(g)": 0.3, "CH3CHCH2(g)": 0.22, "CH3CHCHCCH(g)": 0.037, "CH4(g)": 0.026, "C2H2(g)": 0.011}, "left_after_its_purge": {"Al*": 5.9, "AlCl*": 5.7, "CHCCHCC*": 3.1, "C2*": 0.35}, "change_in_solids": {}}]}, "simulated_window_up_to_400_°C": {"rev-vdW-DF2": "none", "r²SCAN+rVV10": "none", "optB88-vdW": "400 °C", "RPBE": "300 to 400 °C", "agreement": "The functionals disagree on whether there is one.", "rev-vdW-DF2, if every adsorbate crowds every other": "225 to 400 °C", "rev-vdW-DF2, if the steps whose tops weren't found have no barrier": "none", "rev-vdW-DF2, if a metal atom can join or leave the film with one halogen, as at a kink": "none", "what the precursor's own deposition leaves of each window if its carbon can also become graphite with no barrier": {"optB88-vdW": "400 °C", "RPBE": "300 to 400 °C"}, "self-limited growth, without the window's other conditions": {"rev-vdW-DF2": "none", "r²SCAN+rVV10": "none", "optB88-vdW": "250 to 400 °C", "RPBE": "225 to 400 °C"}}}